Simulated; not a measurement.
{"property": "capture of carriers at a defect's level", "host": "α-quartz SiO₂", "formula": "SiO2", "space_group": "P3_221", "defect": "Hf on a site of Si next to Sn on a site of Si", "symbol": "Hf_Si–Sn_Si", "level": "(0/-1)", "series": ["Capture at the levels of Hf_Si–Sn_Si in α-quartz SiO₂", "Capture at the (0/-1) level of Hf_Si in α-quartz SiO₂, alone and with a neighbouring defect", "Capture at the (0/-1) level of Sn_Si in α-quartz SiO₂, alone and with a neighbouring defect"], "method": "Every value is calculated by DFT, and not measured, in our plane-wave PAW DFT code. Each is under its method's name: the screened hybrid HSE06; DD-r²SCAN, which is r²SCAN with a share of 1/ε∞ = 0.417 of unscreened exact exchange; the middle-range hybrid HISS; or plain r²SCAN, whose gap is too narrow. The cell has 144 sites, on r²SCAN's lattice, with one mean-value k-point and smooth cutoffs centred on 510 eV (HSE06 and HISS) and 540 eV (DD-r²SCAN and r²SCAN). Each charge's start came from a search of many sites, shapes and spins in r²SCAN and HSE06, on an earlier build. HSE06 relaxed those starts. To find two states that a downhill path joins, one charge's structure is then given the other charge and relaxed. Each method relaxed both states at those spins, and followed each along the line through the minima, with closed shells kept unpolarised. Lower electronic states were searched for at both minima's structures, and not at the other points. The points take a looser SCF tolerance than the default, which moved a test's energy by under 0.2 meV. Where the carrier leaves its orbital on the defect, the difference of the two curves is extended as a straight line. Levels have Kumagai and Oba's correction (Phys. Rev. B 89, 195205), and count from that method's own band edges. The ions beyond the cell are added, as a second vibration that a point charge displaces, to the relaxation energies, Huang–Rhys factors, light, barriers and cross-sections. Cross-sections follow Alkauskas, Yan and Van de Walle (Phys. Rev. B 90, 075202), on each method's anharmonic curves. All take HSE06's electron–phonon coupling with the bands within 26 meV of the edge, uncorrected for the cell's charge, and a point charge's Sommerfeld factor at HSE06's harmonic mean mass. That analysis is by our own code. There is no spin–orbit coupling, dispersion term, vibrational entropy or narrowing of the gap by vibrations.", "lab_check": {"result": "This kind missed most of the marks that were set before it was compared with measurements. Only its levels passed. The figures are HSE06's, mostly for Si, Ge and GaN, and no gate oxide or silicon nitride was checked.", "levels": "Passed in HSE06 and DD-r²SCAN, and missed in the other two. 55 of 57 were found, and missed by 0.13 eV on average (10% of the gap), and by up to 0.67. DD-r²SCAN's missed by 0.13, HISS's by 0.18 and r²SCAN's by 0.28. Differences within a host missed by 0.14 eV, which is 90% of their mean size, though those over 0.2 eV had the right sign in 93% of pairs. The only three in oxides (Ga₂O₃ and ZnO) were all about 0.4 eV too shallow (34 to 71% of their depth). HSE06's gaps of GaN and AlN are 8% too narrow, and the other hybrids' 5 to 16% too wide. Oxides' gaps may be further off.", "relaxation_energies": "Missed. 20 were too large by 0.17 eV on average (53% of the measured mean), as an offset and not a factor, and the other hybrids' were larger still. In GaN about 0.07 eV of that comes from how the measured ones are defined. Changes within a host were good to 28%, and those over 0.1 eV had the right sign in 96% of pairs. Ten phonon energies were 37% too low, largely as they leave out the ions beyond the cell.", "light": "Missed. All 16 energies were too low, by 0.45 eV on average (17%; DD-r²SCAN's missed by 12% and HISS's by 11%) and by up to 1.3 in ZnO, though changes over 0.2 eV within a host all had the right sign. Ten widths in GaN were within 11% on average, but their order was unreliable.", "cross_sections": "Missed badly. 30 of 44 got a value. The 16 that release under three times their relaxation energy were off by a median factor of 10, and by up to 10⁵. The other 14 were off by a median factor of about 6,000, and by up to 10¹⁰ or more, nearly all too low, as were all 7 at attractive centres.", "barriers": "Missed. The cross-sections' own had a value for only 11, which missed by 0.02 eV on average, or as much as their size. Of the 16 classical barriers on the curves, 8 were under 0.1 eV, and the rest were 0.12 to 2.3 eV. So a high barrier or a small cross-section here doesn't show that the real capture is slow."}, "known_error": "A random sample, of 69 levels of 25 defects, was repeated in HSE06 in a cell about twice as large, at one k-point. In gaps over 2 eV the levels moved by 0.3% of the gap on average, the relaxation energies by 1.5% of their mean and the barriers by 5% of theirs. In narrower gaps those were 1.3%, 7% and 27%, the last mostly in a few cases. Cross-sections typically moved under twofold, but at worst by over 10⁵ (in Ge). By the later, fuller set of those repeats, about one in nine distances between the minima, and one in seven Huang–Rhys factors, moved by 10% or more. Searching 26 crossings in all coordinates changed their barriers by about 20% of their mean, and lowered 5 by over 0.1 eV. In a small cell, VASP's HSE06 repeated 172 sums of the two relaxation energies to 0.3% of their mean in the wider gaps, and to 0.5% in the narrower. In one more it ended in another electronic state, and was 55% higher. A barrier that rests on an extended curve is rough. Searching 61 defects again, with three times the random moves, found a lower state at 7 of their 183 stable charges (4%).", "definitions": "Q is the mass-weighted distance along the straight line from the higher charge's minimum (x = 0) to the lower's (x = 1). A charge's relaxation energy is its energy at the other's structure above its own minimum. Its phonon energy is from the cell's curvature along Q about that minimum, and its Huang–Rhys factor counts the phonons in its relaxation. A barrier on the curves is the least classical energy at which the two states meet, with the carrier at its band's edge. Tunnelling or a crossing off the line can make a real activation energy far lower, and a repulsive centre's field adds to it. Marcus's is (released − λ)²/4λ, for the mean relaxation energy λ, where the two are within twofold. A capture is inverted if it releases more than the final charge's relaxation energy. Light's energies are vertical ones, between the level and that band's edge. They're given where they lie in the gap and both charges keep the carrier on the defect, and don't show that it glows. A width is at half height, for a Gaussian. It takes one vibration along the line for all those in the cell, and so is narrower than they would give wherever soft and stiff ones both take part. A cross-section is for direct capture by many phonons alone, into one final structure, and is the coefficient over √(3kT/m), with the density-of-states mass. It leaves out capture through excited or hydrogen-like states, other vibrations, Auger capture and light, so a real one can be far larger. The carrier is taken to be in its band, though many oxides trap holes by themselves. A host's atom between the sites, with an empty site beside it, has sometimes just swung aside by about 1 Å, with its bonds whole. A small v is a vacancy.", "notes_with_values_in_HSE06_unless_they_name_another_method": ["Some of these results are doubtful; see the notes after them."], "band_gap_eV": {"HSE06": 7.82, "DD-r²SCAN": 10.58, "HISS": 8.97, "r²SCAN": 6.61}, "level_above_valence_band_eV": {"HSE06": 5.98, "DD-r²SCAN": 7.76, "HISS": 6.85, "r²SCAN": 4.97}, "distance_between_the_minima_u½Å": {"HSE06": 6.89, "DD-r²SCAN": 7.52, "HISS": 7.44, "r²SCAN": 6.85}, "longest_move_of_an_atom_Å": {"HSE06": 0.73, "DD-r²SCAN": 0.8, "HISS": 0.79, "r²SCAN": 0.74}, "part_of_each_relaxation_energy_from_ions_beyond_the_cell_eV": 0.33, "states": [{"charge": 0, "net_spin_μB": 0, "structure_in_HSE06": "One Hf lies on a 4-fold site of Si, with 4 O at 1.90 to 1.93 Å. One Sn lies 0.37 Å from a 4-fold site of Si, with 4 O at 1.90 to 1.91 Å. Those two atoms are 3.44 Å apart.", "relaxation_energy_eV": {"HSE06": 2.02, "DD-r²SCAN": 2.27, "HISS": 2.24, "r²SCAN": 1.92}, "phonon_energy_meV": {"HSE06": 18, "DD-r²SCAN": 19, "HISS": 19, "r²SCAN": 18}, "Huang_Rhys_factor": {"HSE06": 95.0, "DD-r²SCAN": 110.0, "HISS": 110.0, "r²SCAN": 91.0}}, {"charge": -1, "net_spin_μB": 1, "structure_in_HSE06": "One Hf lies 0.31 Å from a 4-fold site of Si, with 4 O at 1.87 to 1.95 Å. One Sn lies 0.66 Å from a 4-fold site of Si, with 4 O at 1.99 to 2.06 Å. Those two atoms are 3.50 Å apart.", "relaxation_energy_eV": {"HSE06": 1.76, "DD-r²SCAN": 2.11, "HISS": 2.01, "r²SCAN": 1.68}, "phonon_energy_meV": {"HSE06": 23, "DD-r²SCAN": 23, "HISS": 23, "r²SCAN": 23}, "Huang_Rhys_factor": {"HSE06": 65.0, "DD-r²SCAN": 79.0, "HISS": 75.0, "r²SCAN": 62.0}}], "electron_capture": {"reaction": "Hf_Si–Sn_Si(0) + e⁻ → Hf_Si–Sn_Si(-1)", "centre": "neutral", "energy_released_eV": {"HSE06": 1.84, "DD-r²SCAN": 2.82, "HISS": 2.12, "r²SCAN": 1.64}, "barrier_on_the_curves_eV": {"HSE06": 0.0, "DD-r²SCAN": "not found, as the level stops moving", "HISS": 0.01, "r²SCAN": 0.0}, "Marcus's_barrier_eV": {"HSE06": 0.0, "DD-r²SCAN": 0.04, "HISS": 0.0, "r²SCAN": 0.0}, "emitted_light_eV": {"HSE06": 0.08, "DD-r²SCAN": 0.7, "HISS": 0.11}, "its_width_at_0_K_eV": {"DD-r²SCAN": 0.49}, "absorbed_light_that_frees_the_carrier_eV": {"HSE06": 3.86, "DD-r²SCAN": 5.09, "HISS": 4.37, "r²SCAN": 3.55}, "doubts_on_the_cross_section": "A value over 8.7e-14 cm² passes what s-wave scattering allows at 300 K, so it only shows that the capture is very fast.", "direct_multiphonon_cross_section_at_300_K_cm²": {"HSE06": 2.9e-13, "HISS": 3.4e-13, "r²SCAN": 3.7e-13}, "its_range_among_the_hybrids_in_decades": 0.1, "in_HSE06": {"coupling_eV_per_u½Å": 0.061, "coupling_taken_at": "Hf_Si–Sn_Si(-1)", "Sommerfeld_factor_at_300_K": 1.0, "coefficient_at_300_K_cm³_per_s": 4.8e-06, "cross_section_cm²": {"150 K": 4.5e-13, "450 K": 2.1e-13}, "its_activation_energy_near_300_K_eV": -0.02}}, "hole_capture": {"reaction": "Hf_Si–Sn_Si(-1) + h⁺ → Hf_Si–Sn_Si(0)", "centre": "attractive", "energy_released_eV": {"HSE06": 5.98, "DD-r²SCAN": 7.76, "HISS": 6.85, "r²SCAN": 4.97}, "barrier_on_the_curves_eV": {"HSE06": "over 2.5", "DD-r²SCAN": "over 2.5", "HISS": "over 2.5"}, "Marcus's_barrier_eV": {"HSE06": 2.21, "DD-r²SCAN": "over 2.5", "HISS": "over 2.5", "r²SCAN": 1.4}, "emitted_light_eV": {"HSE06": 3.96, "DD-r²SCAN": 5.49, "HISS": 4.61, "r²SCAN": 3.05}, "its_width_at_0_K_eV": {"HSE06": 0.61, "DD-r²SCAN": 0.62, "HISS": 0.62, "r²SCAN": 0.6}, "absorbed_light_that_frees_the_carrier_eV": {"HSE06": 7.74, "DD-r²SCAN": 9.88, "HISS": 8.86}, "doubts_on_the_cross_section": "An attractive centre often captures much faster through its hydrogen-like states.", "direct_multiphonon_cross_section_at_300_K_cm²": {"HSE06": "under 1e-24", "DD-r²SCAN": "under 1e-24", "HISS": "under 1e-24", "r²SCAN": "under 1e-24"}, "in_HSE06": {"coupling_eV_per_u½Å": 0.0081, "coupling_taken_at": "Hf_Si–Sn_Si(0)", "Sommerfeld_factor_at_300_K": 63.0}}, "agreement_between_methods": {"the_level_lies": {"in the gap's upper half": "HSE06, DD-r²SCAN, HISS and r²SCAN"}, "the_lower_barrier_on_the_curves_is": {"the electron's": "HSE06, HISS and r²SCAN"}, "the_electron's_capture_is": {"inverted": "HSE06, DD-r²SCAN and HISS", "not inverted": "r²SCAN"}, "the_hole's_capture_is": {"inverted": "HSE06, DD-r²SCAN, HISS and r²SCAN"}, "range_of_λ_among_the_hybrids_as_percent_of_its_mean": 15}, "atoms_in_HSE06": {"orbital_that_takes_the_carrier": "By Löwdin's projections at x = 0.43 and one k-point, which can make like atoms differ, it has 51% on Sn1 (mostly s), 12% on O4 (mostly p), 11% on O1 (mostly p) and 6% on O3 (mostly p), and 2% on the half of the atoms that is furthest from the defect.", "bonds_and_near_distances_that_change_most_Å_from_0_to_-1": ["O4–Sn1 1.908 → 2.064", "O1–Sn1 1.896 → 2.021", "O3–Sn1 1.903 → 1.991", "O2–Sn1 1.906 → 1.988", "O2–Hf1 1.901 → 1.870", "O1–Si1 1.612 → 1.582"], "columns": "atom | place at x = 0, in Å from the defect's middle | move to x = 1, in Å | moments at x = 0 and 1, in μB | Bader charges likewise", "nearest_atoms": ["Hf1 | 0.94 -1.04 0.99 | -0.06 0.15 -0.13 | 0.00 0.00 | 2.70 2.70", "Sn1 | -0.94 1.04 -0.99 | -0.14 0.20 -0.10 | 0.00 0.46 | 2.60 2.00", "O1 | -2.06 2.37 -0.23 | -0.21 -0.38 0.59 | 0.00 0.15 | -1.48 -1.51", "O2 | 0.28 0.64 0.41 | -0.03 0.14 -0.11 | 0.00 0.01 | -1.28 -1.29", "O3 | -1.91 -0.52 -1.48 | 0.20 -0.12 0.20 | 0.00 0.05 | -1.48 -1.53", "O4 | 0.20 1.50 -2.46 | 0.30 -0.19 0.03 | 0.00 0.16 | -1.48 -1.51", "O5 | 2.71 -0.78 1.67 | -0.06 0.07 -0.05 | 0.00 0.00 | -1.51 -1.52", "O6 | -0.24 -1.72 2.36 | 0.02 0.09 -0.07 | 0.00 0.00 | -1.51 -1.52", "O7 | 0.90 -2.31 -0.46 | 0.01 0.00 -0.01 | 0.00 0.00 | -1.51 -1.53", "Si1 | -1.77 3.35 1.02 | -0.04 -0.11 0.19 | 0.00 0.01 | 3.34 3.33", "O8 | -2.59 2.82 2.30 | 0.00 0.26 0.31 | 0.00 0.01 | -1.67 -1.67"]}, "curves_in_HSE06": {"columns": "x | Q in u½Å | the cell's energy in eV above its own minimum, of Hf_Si–Sn_Si(0) | of Hf_Si–Sn_Si(-1). Brackets mark a point that the curve leaves out, as one charge's electrons are changing their state there or before it, and a dash one that wasn't obtained.", "points": ["-0.95 | -6.53 | 2.620 | 3.575", "-0.73 | -5.03 | 1.430 | 2.636", "-0.52 | -3.55 | 0.642 | 2.047", "-0.29 | -1.97 | 0.176 | 1.700", "0.00 | 0.00 | 0.000 | 1.429", "0.14 | 0.99 | 0.036 | 1.254", "0.29 | 1.97 | 0.136 | 1.020", "0.43 | 2.95 | 0.299 | 0.743", "0.57 | 3.94 | 0.526 | 0.463", "0.71 | 4.92 | 0.827 | 0.223", "0.86 | 5.91 | 1.211 | 0.059", "1.00 | 6.89 | 1.688 | 0.000", "1.22 | 8.42 | 2.627 | 0.159", "1.43 | 9.84 | 3.721 | 0.607", "1.65 | 11.35 | 5.099 | 1.395", "1.88 | 12.98 | 6.819 | 2.582"]}, "host_crystal": {"primitive_cell_Å": ["4.9192 0.0000 0.0000", "-2.4596 4.2602 0.0000", "0.0000 0.0000 5.4160"], "supercell_matrix": [[-2, 1, 0], [-2, -3, 0], [2, 1, 2]], "nearest_image_Å": 13, "means_over_directions_in_r²SCAN": {"optical_permittivity": 2.4, "static_permittivity": 4.5, "mean_longitudinal_optical_phonon_meV": 124}, "masses_of_one_band_and_valley_in_HSE06": {"electron": {"density_of_states": 0.49, "harmonic_mean": 0.49}, "hole": {"density_of_states": 4.2, "harmonic_mean": 3.0}}}, "notes_on_the_results": {"notes_with_values_in_HSE06_unless_they_name_another_method": ["This Hf_Si–Sn_Si(0) lies 0.04 eV above the lowest that was found at that charge. The level between the two charges' lowest states is at 6.02 eV from the valence band's edge.", "The search for starts, in HSE06 or r²SCAN, met a state well under its own lowest Hf_Si–Sn_Si(-1), at this charge or another, in which the host had rearranged further or another defect had formed. That state wasn't taken as a start.", "In the search for starts this pair at 0 lay above its separated parts at every Fermi level, so there it isn't bound, and would last only while they can't move.", "In HSE06, DD-r²SCAN, HISS and r²SCAN an atom moves by over 0.6 Å, so one straight vibration describes the change only roughly.", "In DD-r²SCAN the level stops moving along the line before it reaches the conduction band. An excited state, which an extended curve may follow, or other motions could still take it there, so this doesn't show that electrons are captured slowly.", "A level that involves a strongly relaxed state can depend on the cell. "]}, "run_times": ["HSE06 relaxation and search for lower electronic states in our DFT code, 3 runs (144 atoms): 18 to 23 s each on one H100.", "HSE06 in our DFT code: both charges' relaxations, the points of both curves, and the searches for lower electronic states (144 atoms): 153 s on one H100.", "HSE06 relaxation of the perfect supercell, and band edges in the primitive cell, in our DFT code (144 atoms): 15 s on one H200.", "HSE06 electron–phonon couplings with the band edges in our DFT code (144 atoms): 112 s on one H100.", "DD-r²SCAN in our DFT code: both charges' relaxations, the points of both curves, and the searches for lower electronic states (144 atoms): 270 s on one H100.", "DD-r²SCAN relaxation of the perfect supercell, and band edges in the primitive cell, in our DFT code (144 atoms): 14 s on one H200.", "HISS in our DFT code: both charges' relaxations, the points of both curves, and the searches for lower electronic states (144 atoms): 236 s on one H100.", "HISS relaxation of the perfect supercell, and band edges in the primitive cell, in our DFT code (144 atoms): 24 s on one H200.", "r²SCAN in our DFT code: both charges' relaxations, the points of both curves, and the searches for lower electronic states (144 atoms): 691 s on 32 vCPUs (AMD EPYC 9755).", "r²SCAN relaxation of the perfect supercell, and band edges in the primitive cell, in our DFT code (144 atoms): 10 s on 32 vCPUs (AMD EPYC)."]}